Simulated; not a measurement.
{"material": "A free film of monoclinic (P2₁/c) ZrO2 with (001) faces, 6 layers of cations thick, in a 2×1 cell, at its crystal's own lattice, bare, doped with 1 × (2 Sc for Zr and 1 O vacancy) in the cell", "series": ["A free film of ZrO2, 6 layers of cations thick, with 4 in each, at its crystal's own lattice, doped with 1 × (2 Sc for Zr and 1 O vacancy) in the cell. What changes is the phase and its face.", "A free film of monoclinic (P2₁/c) ZrO2 with (001) faces, 6 layers of cations thick, in a 2×1 cell, at its crystal's own lattice, bare, doped with 1 × (a dopant's neutral group) in the cell. What changes is the dopant.", "A free film of a compound in the phase monoclinic (P2₁/c) with (001) faces, 6 layers of cations thick, in a 2×1 cell, at its crystal's own lattice, bare, doped with 1 × (2 Sc for the host's cation and 1 O vacancy) in the cell. What changes is the compound."], "method": "Plane-wave PAW DFT in VASP 6.6.1, with static nuclei and a 600 eV cutoff, on a neutral periodic film of Zr22Sc2O47 with 14 Å of vacuum and a dipole correction. It was cut from the crystal's r²SCAN+rVV10 structure (indexed on a cell of 5.130, 5.234 and 5.291 Å at 90.0°, 99.1° and 90.0°), with a face of 10.259 × 5.234 Å at 90.0°. Energies are on a 1×2 k-mesh that is shifted off Γ. Levels are on a 1×2 one with Γ, which can miss a band's edge, and so are HSE06's energies, as differences from r²SCAN+rVV10's. One-shot HSE06 is HSE06's energy and levels on r²SCAN+rVV10's orbitals, without self-consistency. There is no vibrational energy, substrate or electrode. The cell has 24 cation sites, 4 in each layer, so the dopants aren't dilute. At each depth the learned potential PET-MAD, with an electrostatic term of ours, searched their sites and surroundings, from the undoped film's r²SCAN+rVV10 structure. The dopants stay in the named layers of cations, or for an anion beside them, and anything that only balances their charge may lie about a layer further. The middle is only 2 layers under a face's, so it isn't the bulk. It is both central layers, which dopants may share, so the sign of the vacuum's step there can depend on which the search took. r²SCAN+rVV10 relaxed the lowest few, with every atom free and steps from PET-MAD, and the other functionals' values are single points on the lowest that keeps the phase, or failing that the lowest. For the solution energy the undoped film takes up 2 cations of bixbyite Sc2O3 and gives off 2 cations of monoclinic ZrO2. By our own mark, a doped film keeps its phase if the bonds of the half of its cations that lie furthest from the dopants are, as vectors, within 0.16 Å of the undoped film's on average.", "known_errors": ["r²SCAN+rVV10's segregation energies, against 4 estimated from annealed surfaces (Y in ZrO2 and Al2O3, Ca in MgO and Mg in Al2O3): 143% off on average (our mark is 50%), and 3 are too large in size; 4 of 4 have the right sign. This missed our marks. Their trends across dopants, and the solution energies, are unchecked.", "The crystals' ionisation energies in HSE06, one-shot or self-consistent, against 9 from photoemission on oxides and GaN: 7% off on average (our mark is 10%), and 3 are too large in size; the changes between them are 71% off (mark 50%), and 24 of 27 go the right way. This missed our marks.", "A search with twice the effort, from another seed, found a lower form, by over 0.05 eV a cell, in 3 of 35 of the dopants' depths that keep their phase. The largest gain was 1.05 eV a cell, or 70% of their mean solution energy.", "In PBEsol, Quantum ESPRESSO's energies for each area differ from VASP's by 1.1% on average, in 82 of our bare films.", "On average over the 319 of our bare ZrO2 films that had both, one-shot HSE06 differs from self-consistent HSE06 by 0.2% in the energy for each area, +0.05 eV (+0.6%) in the ionisation energy and +0.12 eV (+2.4%) in the gap.", "A dopant's own empty level may be further off. One-shot gaps are wider than self-consistent ones by 10% in TiO2, 32% in CeO2, and within 5% of them in our other compounds that had both.", "A doped film often has several nearly tied forms, and which is lowest can change the vacuum's step by 1 eV, or as much as its whole size."], "doubts": ["Some of these results are doubtful; see the notes after them."], "thickness_at_the_crystal's_density_nm": 1.57, "segregation_energy_eV_per_Sc": {"about": "The film's energy with the dopants there, over that with them in its middle.", "in the top layer": {"r²SCAN+rVV10": -0.718, "r²SCAN": -0.669, "PBEsol": -0.644, "LDA": -0.758, "one-shot HSE06": -0.647, "methods_agree_on_the_sign": "yes"}, "in the second layer": {"r²SCAN+rVV10": -0.318, "r²SCAN": -0.296, "PBEsol": -0.264, "LDA": -0.316, "one-shot HSE06": -0.327, "methods_agree_on_the_sign": "yes"}}, "about_the_edges": "Against the vacuum beside each face. The film's own edges are its last filled and first empty levels, wherever in the film they lie.", "the_undoped_film's_own_edges_eV": {"r²SCAN+rVV10": {"top": {"ionisation_energy": 8.11, "electron_affinity": 3.84}, "bottom": {"ionisation_energy": 8.11, "electron_affinity": 3.84}, "gap": 4.27}, "one-shot HSE06": {"top": {"ionisation_energy": 8.86, "electron_affinity": 3.36}, "bottom": {"ionisation_energy": 8.87, "electron_affinity": 3.37}, "gap": 5.5}}, "about_the_sites": "Coordinations are Hoppe's effective ones, with their weighted bond lengths, and charges are Bader's. A vacancy's place is the undoped film's O site that is left over when the others are paired with the doped film's anions. Those often move so that two or more sites share the vacancy, and another of them, a few Å away, could then as well have been given.", "with_the_dopants": {"in the top layer": {"search": "PET-MAD relaxed 805 starts, of which 0 left the phase, and r²SCAN+rVV10 relaxed 2. Of PET-MAD's starts, 9 came from the forms that like dopants or hosts take. The others ended +0.01 eV from this one.", "r²SCAN+rVV10_change_in_the_bonds_far_from_them_A": 0.02, "that_change_in_each_layer_from_the_top_A": [0.45, 0.18, 0.06, 0.02, 0.02, 0.01], "solution_energy_eV_per_Sc": {"r²SCAN+rVV10": -0.039, "r²SCAN": -0.014, "PBEsol": -0.037, "LDA": -0.1, "one-shot HSE06": 0.018, "methods_agree_on_the_sign": "too close to tell"}, "change_from_the_undoped_film_in_the_top's_vacuum_over_the_bottom's_eV": {"PBEsol": -0.69, "LDA": -0.68}, "the_film's_own_edges_eV": {"r²SCAN+rVV10": {"top": {"ionisation_energy": 7.37, "electron_affinity": 3.15}, "bottom": {"ionisation_energy": 8.1, "electron_affinity": 3.88}, "gap": 4.22}, "one-shot HSE06": {"top": {"ionisation_energy": 8.12, "electron_affinity": 2.66}, "bottom": {"ionisation_energy": 8.85, "electron_affinity": 3.4}, "gap": 5.46}}, "r²SCAN+rVV10_sites": [{"what": "Sc", "depth_under_the_top_layer_A": 0.17, "coordination": 4.2, "bond_A": 2.012, "bader_charge_e": 2.06}, {"what": "Sc", "depth_under_the_top_layer_A": 0.13, "distances_to_those_before_A": [3.78], "coordination": 3.9, "bond_A": 1.986, "bader_charge_e": 2.03}, {"what": "O vacancy", "depth_under_the_top_layer_A": -1.16, "distances_to_those_before_A": [2.38, 2.32]}]}, "in the second layer": {"search": "PET-MAD relaxed 1014 starts, of which 26 left the phase, and r²SCAN+rVV10 relaxed 3. Of PET-MAD's starts, 28 came from the forms that like dopants or hosts take. The others ended +0.00 and +0.07 eV from this one.", "r²SCAN+rVV10_change_in_the_bonds_far_from_them_A": 0.02, "that_change_in_each_layer_from_the_top_A": [0.41, 0.07, 0.03, 0.02, 0.02], "solution_energy_eV_per_Sc": {"r²SCAN+rVV10": 0.361, "r²SCAN": 0.359, "PBEsol": 0.344, "LDA": 0.342, "one-shot HSE06": 0.338, "methods_agree_on_the_sign": "yes"}, "change_from_the_undoped_film_in_the_top's_vacuum_over_the_bottom's_eV": {"r²SCAN": -1.36, "PBEsol": -1.25, "LDA": -1.25}, "the_film's_own_edges_eV": {"r²SCAN+rVV10": {"top": {"ionisation_energy": 6.75, "electron_affinity": 2.62}, "bottom": {"ionisation_energy": 8.1, "electron_affinity": 3.98}, "gap": 4.13}, "one-shot HSE06": {"top": {"ionisation_energy": 7.5, "electron_affinity": 2.29}, "bottom": {"ionisation_energy": 8.85, "electron_affinity": 3.65}, "gap": 5.2}}, "r²SCAN+rVV10_sites": [{"what": "Sc", "depth_under_the_top_layer_A": 2.37, "coordination": 6.0, "bond_A": 2.139, "bader_charge_e": 2.11}, {"what": "Sc", "depth_under_the_top_layer_A": 2.19, "distances_to_those_before_A": [5.09], "coordination": 6.4, "bond_A": 2.174, "bader_charge_e": 2.11}, {"what": "O vacancy", "depth_under_the_top_layer_A": -1.15, "distances_to_those_before_A": [5.45, 4.2]}]}, "in the middle": {"search": "PET-MAD relaxed 893 starts, of which 135 left the phase, and r²SCAN+rVV10 relaxed 4. Of PET-MAD's starts, 31 came from the forms that like dopants or hosts take. The others ended -0.28 (out of the phase), +0.02 and +0.18 eV from this one.", "r²SCAN+rVV10_change_in_the_bonds_far_from_them_A": 0.16, "that_change_in_each_layer_from_the_top_A": [0.02, 0.04, 0.08, 0.37, 0.66, 0.45], "solution_energy_eV_per_Sc": {"r²SCAN+rVV10": 0.679, "r²SCAN": 0.655, "PBEsol": 0.607, "LDA": 0.658, "one-shot HSE06": 0.665, "methods_agree_on_the_sign": "yes"}, "change_from_the_undoped_film_in_the_top's_vacuum_over_the_bottom's_eV": {"PBEsol": 0.24, "LDA": 0.23}, "the_film's_own_edges_eV": {"r²SCAN+rVV10": {"top": {"ionisation_energy": 8.12, "electron_affinity": 4.13}, "bottom": {"ionisation_energy": 7.87, "electron_affinity": 3.88}, "gap": 3.99}, "one-shot HSE06": {"top": {"ionisation_energy": 8.87, "electron_affinity": 3.65}, "bottom": {"ionisation_energy": 8.63, "electron_affinity": 3.41}, "gap": 5.22}}, "r²SCAN+rVV10_sites": [{"what": "Sc", "depth_under_the_top_layer_A": 7.91, "coordination": 5.2, "bond_A": 2.083, "bader_charge_e": 2.08}, {"what": "Sc", "depth_under_the_top_layer_A": 7.46, "distances_to_those_before_A": [3.87], "coordination": 5.9, "bond_A": 2.102, "bader_charge_e": 2.09}, {"what": "O vacancy", "depth_under_the_top_layer_A": 8.56, "distances_to_those_before_A": [2.43, 2.16]}]}}, "r²SCAN+rVV10_structure_with_the_dopants_in_the_top_layer": {"cell_A": [[10.259, 0.0, 0.0], [0.0, 5.234, 0.0], [0.0, 0.0, 29.3]], "fractional_positions": {"O": "0.7110 0.7555 0.7613; 0.5064 0.2524 0.7566; 0.9700 0.1912 0.7526; 0.4436 0.7152 0.7049; 0.9394 0.6953 0.7011; 0.2371 0.2566 0.6889; 0.7358 0.2668 0.6879; 0.1988 0.7494 0.6746; 0.7064 0.7681 0.6706; 0.4906 0.2682 0.6643; 0.9922 0.2647 0.6587; 0.4728 0.7974 0.6143; 0.9756 0.7865 0.6115; 0.2770 0.2506 0.5977; 0.7769 0.2509 0.5955; 0.2395 0.7417 0.5856; 0.7394 0.7442 0.5832; 0.5418 0.2034 0.5688; 0.0452 0.1910 0.5677; 0.5141 0.6990 0.5229; 0.0140 0.6925 0.5222; 0.3193 0.2430 0.5065; 0.8191 0.2429 0.5056; 0.2793 0.7510 0.4964; 0.7812 0.7508 0.4934; 0.5847 0.2935 0.4777; 0.0859 0.2950 0.4776; 0.5620 0.7824 0.4307; 0.0555 0.7900 0.4307; 0.3604 0.2424 0.4167; 0.8586 0.2497 0.4164; 0.3204 0.7349 0.4079; 0.8226 0.7464 0.4027; 0.1224 0.1993 0.3882; 0.6209 0.2191 0.3869; 0.1223 0.7310 0.3367; 0.6203 0.7811 0.3333; 0.8902 0.2547 0.3300; 0.3766 0.1786 0.3275; 0.3804 0.6887 0.3229; 0.8763 0.7604 0.3119; 0.1601 0.2817 0.2949; 0.6530 0.3325 0.2932; 0.1031 0.7792 0.2459; 0.3918 0.8326 0.2409; 0.6707 0.8262 0.2400; 0.9009 0.2816 0.2387", "Zr": "0.8316 0.9769 0.7260; 0.6039 0.5173 0.7236; 0.3421 0.5451 0.6443; 0.8493 0.5391 0.6402; 0.1295 0.0266 0.6307; 0.6259 0.0458 0.6288; 0.3888 0.9540 0.5527; 0.8913 0.9524 0.5508; 0.1677 0.4514 0.5397; 0.6689 0.4553 0.5383; 0.4296 0.5379 0.4624; 0.9312 0.5345 0.4607; 0.2086 0.0328 0.4493; 0.7107 0.0421 0.4480; 0.4697 0.9508 0.3727; 0.9751 0.9540 0.3699; 0.2556 0.4374 0.3587; 0.7417 0.4751 0.3577; 0.2492 0.9267 0.2825; 0.0094 0.5101 0.2778; 0.7848 0.0631 0.2736; 0.5358 0.6446 0.2733", "Sc": "0.3929 0.0733 0.7153; 0.0711 0.4261 0.7140"}}, "notes_on_the_results": {"doubts": ["The film with the dopants in the middle is only metastable. Another, in which the bonds far from them change by 0.37 Å, lies 0.28 eV a cell lower in r²SCAN+rVV10. No barrier towards the lower film was calculated, so this one may only rest on a shoulder on the way there.", "With the dopants in the second layer, the O vacancy has ended at or partly at the top face, so the values there include its own segregation.", "With the dopants in the middle, the bonds of a face's layer change by 0.45 Å, though the film passes our mark, so the values that count from it include that rearrangement.", "The undoped film may have such a lower form too, whether or not its own record has found one, so this doesn't show that the dopants cause it."]}, "run_times": ["a crystal's r²SCAN+rVV10 relaxation in VASP, with steps from PET-MAD, 11 runs (12 to 40 atoms): 274 to 2,091 s each on 16 vCPUs (AMD EPYC, Intel Xeon).", "a search of the faces with the learned potential PET-MAD, 4 runs (36 to 72 atoms): 185 to 308 s each on 16 vCPUs (AMD EPYC, Intel Xeon).", "a film's r²SCAN+rVV10 relaxation in VASP, with steps from PET-MAD, 13 runs (36 to 72 atoms): 556 to 2,131 s each on 16 vCPUs (AMD EPYC, Intel Xeon).", "a crystal's r²SCAN+rVV10 relaxation in VASP, with steps from PET-MAD, 2 runs (12 atoms): 330 to 446 s each on 8 vCPUs (Intel Xeon).", "a search of the dopants' sites with the learned potential PET-MAD, 12 runs (71 atoms): 224 to 626 s each on 32 vCPUs (AMD EPYC, Intel Xeon).", "a search of the dopants' sites with the learned potential PET-MAD, 14 runs (71 atoms): 20 to 109 s each on 8 vCPUs (AMD EPYC, Intel Xeon).", "a film's single points in VASP, in r²SCAN+rVV10, r²SCAN, PBEsol and the LDA, with Bader's charges by critic2, 4 runs (71 to 72 atoms): 1,791 to 2,098 s each on 16 vCPUs (AMD EPYC, Intel Xeon).", "a film's one-shot HSE06 single point in VASP, after one in r²SCAN+rVV10, 4 runs (71 to 72 atoms): 1,116 to 1,357 s each on 16 vCPUs (AMD EPYC, Intel Xeon).", "a crystal's single points in VASP, in r²SCAN+rVV10, r²SCAN, PBEsol and the LDA, with Bader's charges by critic2 (24 atoms): 558 s on 8 vCPUs (AMD EPYC).", "a crystal's one-shot HSE06 single point in VASP, after one in r²SCAN+rVV10, 2 runs (24 to 40 atoms): 138 to 729 s each on 16 vCPUs (AMD EPYC).", "a crystal's single points in VASP, in r²SCAN+rVV10, r²SCAN, PBEsol and the LDA, with Bader's charges by critic2, 2 runs (12 to 40 atoms): 179 to 1,396 s each on 16 vCPUs (AMD EPYC).", "a crystal's one-shot HSE06 single point in VASP, after one in r²SCAN+rVV10 (12 atoms): 197 s on 8 vCPUs (AMD EPYC)."]}